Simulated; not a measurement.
{"property": "formation energy and charge levels of a defect in a 2D semiconductor or insulator", "host": "monolayer WS₂ (2H)", "formula": "WS2", "defect": "Sb on a site of W beside a vacancy on a site of S", "symbol": "Sb_W–v_S", "series": ["Atoms on a site of W, beside a vacancy on a site of S, in monolayer WS₂, with what is put in changing", "Monolayers with Sb on the site of a cation beside a vacancy on the site of an anion, with the host changing"], "method": "Plane-wave PAW DFT in our DFT code, on a free-standing monolayer that repeats only in its plane, with no symmetry and no vibrations. r²SCAN+rVV10 made 77 rough relaxations in a cell of 48 sites at one k-point, from different sites, remade bonds, random moves and net spins, and from the lowest neutral shapes among 120 relaxations in a learned potential. The search had no starts from the learned potential PET-MAD. In 3,051 other cases its starts gave a neutral form over 0.1 eV (4% of a typical gap) below the other first starts' in 1.0%, and such a form of another defect in 2.4%. That test covered only neutral states. r²SCAN+rVV10 relaxed the lowest few at each charge in the main cell of 108 sites at Γ, and HSE06, which has no dispersion here, relaxed the lowest few of those, and each charge's shape at the next. r²SCAN+rVV10 also tried HSE06's lowest. rev-vdW-DF2 relaxed only r²SCAN+rVV10's lowest, or failing that HSE06's. Each of these three functionals has its own lattice, which is held. Forces were brought under 0.025 eV/Å. The charges from −2 to +2 were tried. The screened hybrid is a single point on HSE06's structure. It is r²SCAN with a share of exact exchange that follows the sheet's calculated screening, from 7% at short range to 100% at long range. Spin–orbit coupling is only in the values that name it, which are single points with any moment along the normal. Each listed charge's lowest state in the main cell was tested by our DFT code's search for lower electronic states. A charged cell is corrected to a lone defect by our own form of the dielectric-slab correction (after Komsa and others, Phys. Rev. X 4, 031044), with r²SCAN+rVV10's static polarisabilities and the far atoms' potentials.", "lab_check_and_known_error": "This kind missed its lab check for levels, sites and ionisation energies, and passed it for the type of doping. The levels were measured by tunnelling in Mo and W dichalcogenides on substrates, while these sheets are free, and are themselves uncertain by 0.1 to 0.35 eV. With spin–orbit shifts added, HSE06's one-electron levels missed 21 measured depths by 0.30 eV on average (14% of the gap, against a mark of 10%), mostly by being shallower, and ordered 87% of clearly different pairs rightly. Its charge transition levels missed 12 by 0.29 eV (15%), the screened hybrid's by 0.27 (14%), and both ordered only 55% rightly. HSE06 had the measured type of doping in 24 of 26 cases, and the site, shape or spin in 10 of 14, some of them measured on thicker crystals, and two hosts' ionisation energies missed by 3% on average. Before doubtful measurements were set aside those were 25 of 29, 10 of 15 and, for three hosts, 6%. No formation energy was checked against a measurement. In r²SCAN+rVV10, and mostly in Mo and W dichalcogenides, a cell about twice as large moved formation energies and levels by 0.02 eV on average (under 1% of the mean energy or gap), though a shallow carrier's can move by 0.2. In that functional VASP repeated 49 formation energies to 0.02 eV on average (0.7% of their mean size), and 99 levels to under 0.01 eV (0.3% of the gap). In 59 cases from across this kind, a search with three times the starts found an HSE06 state that was over 0.1 eV lower (4% of a typical gap) at 10 of 195 charges, by up to 0.85 eV, though at none in a Mo or W dichalcogenide.", "definitions": "A defect counts as named while its guests stay near their sites and no other atom leaves its own by most of a bond. Other defects of the same atoms, such as swaps, weren't searched in full. Charge transition levels are thermodynamic, between the lowest shapes and spins found at each charge, and include the weakly screened energy of charging a sheet in vacuum. Of the band gaps, only the screened hybrid's and G₀W₀'s have that energy too, so a level just beyond another method's edge (a negative depth) can be inside a free sheet's gap. The screened hybrid's depths can be a few tenths of an eV too large, as its gap is mostly wider than G₀W₀'s and lacks spin–orbit coupling. A substrate or a dielectric would narrow the gap, and make donors and acceptors shallower. A carrier spreads over the cell if its mean weight on the outer half of the atoms is over 60% of that on all. A charge that is only such a carrier isn't counted, and a method that doesn't hold a charge has no value for its levels. A defect that is positive at mid-gap acts as a donor, and one that is negative as an acceptor, while a neutral one may still be a deep trap. There two charges are given where a level lies within 0.1 eV, and a neutral defect's spread carrier counts as given up. The screening length is 2π times the in-plane polarisability. One-electron levels are Kohn–Sham eigenvalues above that method's valence band, aligned by the far atoms with no charge correction. They're among the ten bands on either side of the last filled one, less those that spread over the cell. Without spin or spin–orbit coupling each holds two electrons. HSE06's solid reservoirs have r²SCAN+rVV10's cells, which are scaled to its own minimum unless they hold layers, chains or molecules. In a limit that is rich in one of the host's elements, the monolayer sets the other's, and no further compound is considered. A method in which the monolayer is unstable against its elements has no such limits. Heights count from the bent sheet, and nearest atoms are in Å from the defect's middle, with z along the normal. Moments are Hirshfeld's. A small v is a vacancy.", "notes": ["In r²SCAN+rVV10 the level to the charge +2 lies well inside the valence band, and isn't listed.", "In HSE06 the charge +1 is stable over less than 0.15 eV, which is within the method's error."], "host_values": {"lattice_constants_Å": {"HSE06": [3.159], "r²SCAN+rVV10": [3.17], "rev-vdW-DF2": [3.173]}, "bonds_in_HSE06_Å": {"W–S": [2.4]}, "band_gap_eV": {"HSE06": 2.36, "screened hybrid": 2.93, "r²SCAN+rVV10": 1.97, "rev-vdW-DF2": 1.86, "r²SCAN+rVV10 with spin–orbit coupling": 1.71, "G₀W₀ from r²SCAN, on HSE06's structure": 2.7}, "valence_band_from_the_vacuum_eV": {"HSE06": -6.11, "screened hybrid": -6.43, "r²SCAN+rVV10": -5.95, "rev-vdW-DF2": -5.93, "r²SCAN+rVV10 with spin–orbit coupling": -5.72}, "static_screening_length_in_r²SCAN+rVV10_Å": 37.7, "formation_energy_eV_per_formula_unit": {"HSE06": -2.74, "r²SCAN+rVV10": -2.55, "rev-vdW-DF2": -2.49}}, "formation_energy_when_neutral_eV": {"from solid Sb (R-3m), bcc W and α-S": {"HSE06": 7.85, "r²SCAN+rVV10": 7.52, "rev-vdW-DF2": 7.29}, "on the two limits": "They are lower bounds, since a guest's own compounds with the host's elements may form first, which can raise them by several eV.", "W-rich, with Sb from solid Sb (R-3m)": {"HSE06": 6.47, "r²SCAN+rVV10": 6.24, "rev-vdW-DF2": 6.05}, "S-rich, with Sb from solid Sb (R-3m)": {"HSE06": 5.1, "r²SCAN+rVV10": 4.97, "rev-vdW-DF2": 4.8}}, "energy_to_part_it_into_its_two_neutral_defects_eV": {"HSE06": 1.49, "r²SCAN+rVV10": 1.47, "rev-vdW-DF2": 1.39}, "charge_with_the_Fermi_level_at_mid_gap": {"HSE06": "0 or -1", "screened hybrid": "0 or -1", "r²SCAN+rVV10": "0 or -1", "rev-vdW-DF2": "0 or -1"}, "charges_stable_within_the_gap": {"HSE06": [1, 0, -1], "screened hybrid": [1, 0, -1]}, "charge_transition_levels": [{"transition": "(+1/0)", "from_the_vacuum_eV": {"HSE06": -5.97, "screened hybrid": -5.98, "r²SCAN+rVV10": -5.92, "rev-vdW-DF2": -5.9, "r²SCAN+rVV10 with spin–orbit coupling": -5.9}, "above_the_valence_band_eV": {"HSE06": 0.14, "screened hybrid": 0.45, "r²SCAN+rVV10": 0.03, "rev-vdW-DF2": 0.03, "r²SCAN+rVV10 with spin–orbit coupling": -0.17}, "below_the_conduction_band_eV": {"HSE06": 2.22, "screened hybrid": 2.47, "r²SCAN+rVV10": 1.94, "rev-vdW-DF2": 1.84, "r²SCAN+rVV10 with spin–orbit coupling": 1.88}}, {"transition": "(0/-1)", "from_the_vacuum_eV": {"HSE06": -4.99, "screened hybrid": -5.0, "r²SCAN+rVV10": -5.0, "rev-vdW-DF2": -5.07, "r²SCAN+rVV10 with spin–orbit coupling": -4.99}, "above_the_valence_band_eV": {"HSE06": 1.12, "screened hybrid": 1.43, "r²SCAN+rVV10": 0.95, "rev-vdW-DF2": 0.85, "r²SCAN+rVV10 with spin–orbit coupling": 0.73}, "below_the_conduction_band_eV": {"HSE06": 1.24, "screened hybrid": 1.49, "r²SCAN+rVV10": 1.02, "rev-vdW-DF2": 1.01, "r²SCAN+rVV10 with spin–orbit coupling": 0.98}}, {"transition": "(-1/-2)", "from_the_vacuum_eV": {"HSE06": -3.43, "screened hybrid": -3.46, "r²SCAN+rVV10": -3.48, "rev-vdW-DF2": -3.59, "r²SCAN+rVV10 with spin–orbit coupling": -3.48}, "above_the_valence_band_eV": {"HSE06": 2.68, "screened hybrid": 2.97, "r²SCAN+rVV10": 2.47, "rev-vdW-DF2": 2.34, "r²SCAN+rVV10 with spin–orbit coupling": 2.24}, "below_the_conduction_band_eV": {"HSE06": -0.32, "screened hybrid": -0.05, "r²SCAN+rVV10": -0.5, "rev-vdW-DF2": -0.48, "r²SCAN+rVV10 with spin–orbit coupling": -0.53}}], "agreement_of_the_methods": "HSE06, r²SCAN+rVV10 and rev-vdW-DF2 agree on the sign of the formation energy from the elements, and span 0.56 eV, or 7% of the largest. HSE06, screened hybrid, r²SCAN+rVV10 and rev-vdW-DF2 agree on its charge at mid-gap, though a level lies close to there. From the vacuum, the 4 functionals' (+1/0) levels span 0.08 eV, or 3% of HSE06's gap. From the vacuum, the 4 functionals' (0/-1) levels span 0.08 eV, or 3% of HSE06's gap. From the vacuum, the 4 functionals' (-1/-2) levels span 0.16 eV, or 7% of HSE06's gap.", "states": [{"charge": 1, "method": "HSE06", "net_spin_μB": 0, "structure": "One Sb lies 0.40 Å along the normal and 0.58 Å sideways from a site of W, with 4 S at 2.48, 2.51, 2.66 and 2.71 Å and 5 W at 2.76, 2.95, 2.99, 3.53 and 3.57 Å. From it, that site's other neighbours are 1 S at 3.19 Å. A site of S is empty, and around it W–W is 3.13 Å, against 3.16 Å in the perfect sheet. The two sites are 2.40 Å apart.", "Bader_charges_e": ["Sb +0.89"], "one_electron_levels_in_the_gap_eV": {"HSE06": ["0.84: empty, 57% on W, 40% on S", "1.36: empty, 51% on W, 40% on S, 9% on Sb", "1.50: empty, 64% on W, 30% on S, 6% on Sb"], "r²SCAN+rVV10 with spin–orbit coupling": ["0.34 (×2): empty", "0.80 (×2): empty", "0.90 (×2): empty"]}, "charge_correction_eV": 0.77, "nearest_atoms": ["Sb 0.12 -0.65 0.38", "S 1.27 -2.03 -1.33", "S -1.79 -2.20 1.50", "S 1.58 -2.15 1.76", "W -1.62 1.65 -0.24", "W 1.50 1.69 -0.12", "S -1.81 -2.23 -1.60", "S -0.04 0.87 -1.80", "W 3.06 -1.10 0.07", "S -3.11 0.63 1.39", "S -1.64 3.34 1.44", "S 3.02 0.75 1.56", "S 1.43 3.41 1.51", "W -3.31 -1.24 -0.14", "W 1.47 -3.94 0.11", "W -1.80 -3.97 -0.01"], "next_states_found": [{"higher_by_eV": {"HSE06": 0.08}, "net_spin_μB": 2, "structure": "One Sb lies 0.06 Å along the normal and 0.37 Å sideways from a site of W, with 5 S at 2.54 (×2), 2.57, 2.63 and 2.66 Å and 6 W at 2.84, 3.00, 3.10, 3.37, 3.50 and 3.60 Å. A site of S is empty, and around it W–W is 3.11 Å, against 3.16 Å in the perfect sheet. The two sites are 2.40 Å apart."}]}, {"charge": 0, "method": "HSE06", "net_spin_μB": 1, "structure": "One Sb lies 0.39 Å sideways from a site of W, with 5 S at 2.51, 2.59 (×2) and 2.65 (×2) Å and 6 W at 2.86 (×2), 3.21 (×2) and 3.58 (×2) Å. A site of S is empty, and around it W–W is 3.09 Å, against 3.16 Å in the perfect sheet. The two sites are 2.40 Å apart.", "largest_moments_μB": ["W 0.30", "W 0.30", "Sb 0.09"], "Bader_charges_e": ["Sb +1.08"], "one_electron_levels_in_the_gap_eV": {"HSE06": ["0.20 (×2): up, filled, 60% on W, 34% on S, 6% on Sb", "1.48: up, empty, 47% on S, 42% on W, 11% on Sb", "1.94: up, empty, 66% on W, 29% on S, 5% on Sb", "0.08: down, filled, 62% on W, 36% on S", "0.24: down, filled, 56% on W, 39% on S, 5% on Sb", "0.94: down, empty, 62% on W, 27% on S, 10% on Sb", "1.67: down, empty, 47% on W, 45% on S, 7% on Sb", "1.98: down, empty, 65% on W, 29% on S, 6% on Sb"], "r²SCAN+rVV10 with spin–orbit coupling": ["0.06: filled", "0.11: filled", "0.44: empty", "0.89: empty", "1.00: empty", "1.22: empty", "1.26: empty"]}, "nearest_atoms": ["Sb 0.00 -0.72 -0.06", "S 1.63 -2.07 1.54", "S -1.63 -2.07 1.54", "S -1.61 -2.09 -1.56", "S 1.61 -2.09 -1.56", "S 0.00 0.94 -1.94", "W -1.55 1.69 -0.18", "W 1.55 1.69 -0.18", "S 3.06 0.76 1.48", "S -3.05 0.76 1.48", "S 1.53 3.41 1.46", "S -1.53 3.41 1.46", "W 3.19 -1.06 -0.05", "W -3.19 -1.06 -0.04", "W 1.67 -3.89 0.01", "W -1.67 -3.89 0.01"]}, {"charge": -1, "method": "HSE06", "net_spin_μB": 0, "structure": "One Sb lies 0.43 Å sideways from a site of W, with 5 S at 2.51, 2.61 (×2) and 2.64 (×2) Å and 4 W at 2.84 (×2) and 3.22 (×2) Å. A site of S is empty, and around it W–W is 3.09 Å, against 3.16 Å in the perfect sheet. The two sites are 2.40 Å apart.", "Bader_charges_e": ["Sb +1.04"], "one_electron_levels_in_the_gap_eV": {"HSE06": ["0.15: filled, 62% on W, 36% on S", "0.36: filled, 54% on W, 41% on S, 5% on Sb", "0.57: filled, 63% on W, 28% on S, 9% on Sb", "1.73: empty, 47% on W, 44% on S, 9% on Sb", "2.04: empty, 65% on W, 29% on S, 5% on Sb"], "r²SCAN+rVV10 with spin–orbit coupling": ["0.17 (×2): filled", "0.35 (×2): filled", "1.15 (×2): empty", "1.38 (×2): empty"]}, "charge_correction_eV": 0.78, "nearest_atoms": ["Sb 0.00 -0.70 -0.03", "S 1.61 -2.09 1.52", "S 1.59 -2.11 -1.54", "S -1.61 -2.09 1.53", "S -1.59 -2.11 -1.53", "S 0.00 0.93 -1.93", "W -1.55 1.68 -0.18", "W 1.55 1.68 -0.18", "S 3.05 0.73 1.47", "S -3.05 0.73 1.47", "S -1.53 3.40 1.46", "S 1.53 3.40 1.46", "W 3.19 -1.09 -0.04", "W -3.19 -1.09 -0.04", "W 1.66 -3.92 0.01", "W -1.66 -3.92 0.01"]}, {"charge": -2, "method": "HSE06", "net_spin_μB": 1, "structure": "One Sb lies 0.40 Å sideways from a site of W, with 5 S at 2.54, 2.62 (×2) and 2.67 (×2) Å and 6 W at 2.88 (×2), 3.23 (×2) and 3.59 (×2) Å. A site of S is empty, and around it W–W is 3.03 Å, against 3.16 Å in the perfect sheet. The two sites are 2.40 Å apart.", "largest_moments_μB": ["W 0.09", "W 0.09", "W 0.08", "W 0.08", "Sb 0.08", "S 0.07", "S 0.07"], "Bader_charges_e": ["Sb +1.04"], "one_electron_levels_in_the_gap_eV": {"HSE06": ["0.26: up, filled, 61% on W, 37% on S", "0.59: up, filled, 51% on W, 43% on S, 6% on Sb", "0.69: up, filled, 63% on W, 28% on S, 9% on Sb", "1.34: up, filled, 46% on W, 45% on S, 9% on Sb", "2.28: up, empty, 68% on W, 28% on S", "0.37: down, filled, 61% on W, 37% on S", "0.65: down, filled, 51% on W, 43% on S, 6% on Sb", "0.85: down, filled, 63% on W, 27% on S, 9% on Sb", "1.82: down, empty, 47% on W, 44% on S, 8% on Sb", "2.34: down, empty, 69% on W, 27% on S"], "r²SCAN+rVV10 with spin–orbit coupling": ["0.10: filled", "0.19: filled", "0.37: filled", "0.42: filled", "0.48: filled", "0.59: filled", "1.06: filled", "1.25: empty", "1.60: empty", "1.66: empty"]}, "charge_correction_eV": 3.15, "nearest_atoms": ["Sb 0.00 -0.71 -0.04", "S 1.63 -2.09 -1.55", "S -1.64 -2.10 -1.55", "S 1.66 -2.08 1.55", "S -1.66 -2.08 1.55", "W 1.51 1.73 -0.19", "W -1.51 1.73 -0.19", "S 0.00 0.96 -1.95", "S -3.03 0.75 1.45", "S 3.03 0.75 1.45", "S 1.51 3.43 1.46", "S -1.51 3.43 1.46", "W 3.21 -1.11 -0.04", "W -3.21 -1.11 -0.04", "W 1.64 -3.91 0.01", "W -1.64 -3.91 0.01"]}], "lowest_neutral_shapes_of_the_search": [{"method": "r²SCAN+rVV10, roughly, in the small cell", "above_the_lowest_eV": 0.0, "net_spin_μB": 1, "structure": "One Sb lies 0.08 Å along the normal and 0.43 Å sideways from a site of W, with 5 S at 2.52, 2.56, 2.61 and 2.73 (×2) Å and 5 W at 2.84, 2.87, 3.16, 3.30 and 3.59 Å. A site of S is empty, and around it W–W is 3.11 Å, against 3.17 Å in the perfect sheet. The two sites are 2.40 Å apart."}, {"method": "r²SCAN+rVV10, roughly, in the small cell", "above_the_lowest_eV": 0.96, "net_spin_μB": 1, "structure": "One Sb lies 0.14 Å along the normal and 0.45 Å sideways from a site of W, with 5 S at 2.44, 2.46 (×3) and 2.52 Å and 4 W at 2.86, 2.89, 3.28 and 3.38 Å. A site of S is empty, and around it W–W is 3.26 Å, against 3.17 Å in the perfect sheet. The two sites are 2.40 Å apart."}, {"method": "r²SCAN+rVV10, roughly, in the small cell", "above_the_lowest_eV": 2.1, "net_spin_μB": 1, "structure": "One S lies 1.46 Å from the sheet's middle plane, in a hollow, with 1 Sb at 2.41 Å and 2 W at 2.53 and 2.55 Å. One Sb lies 0.22 Å along the normal and 0.47 Å sideways from a site of W, with 5 S at 2.41 (×2), 2.45, 2.52 and 2.56 Å and 5 W at 2.85, 2.87, 3.28, 3.37 and 3.59 Å. A site of S is empty, and around it W–W is 3.34 Å, against 3.17 Å in the perfect sheet. A site of S is empty, and around it W–W is 3.38 Å, against 3.17 Å in the perfect sheet."}], "run_times": ["r²SCAN+rVV10 single point in our DFT code (48 atoms): 13 s on 4 vCPUs (AMD EPYC).", "r²SCAN+rVV10 rough relaxations of the search, up to eight in turn, in our DFT code, 19 runs (47 atoms): 41 to 1,336 s each on 4 vCPUs (AMD EPYC 9755).", "relaxations with a learned potential, and not DFT (47 atoms): 3 s on one shared H100.", "r²SCAN+rVV10 single point in our DFT code, 6 runs (107 to 108 atoms): 21 to 111 s each on 16 vCPUs (AMD EPYC, AMD EPYC 9755, Intel Xeon 6975P-C).", "r²SCAN+rVV10 relaxation in our DFT code, 10 runs (107 atoms): 77 to 240 s each on 16 vCPUs (AMD EPYC 9755, Intel Xeon 6975P-C, Intel Xeon Platinum 8488C).", "HSE06 single point in our DFT code (108 atoms): 15 s on one H200.", "HSE06 relaxation in our DFT code, 8 runs (107 atoms): 13 to 30 s each on one H100.", "HSE06 search for a lower electronic state in our DFT code, 5 runs (107 atoms): 30 to 50 s each on one H100.", "r²SCAN+rVV10 search for a lower electronic state in our DFT code, 4 runs (107 atoms): 241 to 427 s each on 16 vCPUs (AMD EPYC 9755, Intel Xeon 6975P-C).", "screened hybrid single point in our DFT code (108 atoms): 20 s on one H200.", "screened hybrid single point with a search for a lower electronic state in our DFT code, 4 runs (107 atoms): 31 to 83 s each on one H100.", "rev-vdW-DF2 single point in our DFT code (108 atoms): 19 s on 16 vCPUs (AMD EPYC).", "rev-vdW-DF2 relaxation with a search for a lower electronic state in our DFT code, 4 runs (107 atoms): 109 to 284 s each on 16 vCPUs (AMD EPYC 9755).", "r²SCAN+rVV10 spin–orbit single point in our DFT code (108 atoms): 9 s on one H200.", "r²SCAN+rVV10 spin–orbit single point with a search for a lower electronic state in our DFT code, 4 runs (107 atoms): 15 to 31 s each on one H100."]}